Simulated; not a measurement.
{"formula": "Sr5Al2Bi6", "space_group": "Pbam", "property": "Bader charges", "method": {"name": "r²SCAN+rVV10, with Bader's analysis of the density", "program": "our DFT code", "known_error": "In our tests on over 100 crystals, our DFT code's and VASP's mean charges of an element differed by 0.01 e in the median, and by about 0.3 e at most, in perchlorates, where our DFT code's match a calculation with all the electrons."}, "notes": ["Sites are numbered by element in the order of the structure's list, and are given only where an element's atoms differ by 0.05 e or more.", "A Bader charge is not an oxidation state: in a salt it's usually smaller, and in an alloy it also counts how the atoms share the space.", "Our own script averages the atoms' charges, and gives any maximum of the density on a bond between two like atoms of a non-metal or metalloid to those atoms.", "The values leave out spin–orbit coupling.", "The remaining notes are on the crystal's structure and ground state.", "Without spin–orbit coupling, the gap in r²SCAN+rVV10 of a compound of Pb, Bi or Po can be far wider than the real one, as it is in PbTe and Bi₂Te₃."], "values": {"mean_charges_e": {"Sr": 1.38, "Al": 1.15, "Bi": -1.54}, "charges_of_unlike_sites_e": {"Bi1": -1.53, "Bi2": -1.27, "Bi3": -1.81}, "mean_basin_volumes_Å3": {"Sr": 21.2, "Al": 16.2, "Bi": 51.4}}, "structure": {"cell": {"a": 12.859, "b": 14.832, "c": 4.69}, "sites": [["Sr", "2a", 0, 0, 0], ["Sr", "4g", 0.0919, 0.2479, 0], ["Sr", "4g", 0.1688, 0.5188, 0], ["Al", "4h", 0.1728, 0.7095, 0.5], ["Bi", "4g", 0.1622, 0.8177, 0], ["Bi", "4h", 0.0184, 0.3988, 0.5], ["Bi", "4h", 0.1579, 0.093, 0.5]], "relaxed_in": "r²SCAN+rVV10", "starting_structure": "a calculated one from the Alexandria database"}, "ground_state": {"method": "r²SCAN+rVV10", "program": "our DFT code", "energy_above_hull_meV_per_atom": 0, "magnetic_order": "none"}, "notes_on_the_results": {"notes": ["The remaining notes are on the crystal's structure and ground state.", "Spin–orbit coupling takes the ground state's density of states at the Fermi level from 0.00 to 0.03 per eV per atom."]}, "run_times": {"this_property": ["Our DFT code, r²SCAN+rVV10 single point with Bader charges (26 atoms, 60 k-points): 20 s on 16 vCPUs (AMD EPYC)."]}}